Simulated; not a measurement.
{"subject": "Diffusion of one Co adatom on Cu(111) under 3% of biaxial compression", "series": ["Adatoms on Cu(111) under 3% of biaxial compression, in which the adatom changes", "Co adatoms on Cu(111), under strain, in which the biaxial strain changes"], "substrate": "The cell has Cu₆₄ and one adatom, in 9.77 × 9.77 Å at 60°, and is 21.7 Å high. It was cut from the fcc crystal (a = 3.561 Å in r²SCAN+rVV10), with close-packed rows along x, and its lowest 32 atoms are held. The clean slab was relaxed in each semilocal method, also from one random shake, which found nothing lower by over 0.02 eV. No other reconstruction was tried, whatever the real face does.", "method": {"r²SCAN+rVV10": "Plane-wave PAW in the DFT code, with a cutoff of 510 eV (the middle of a smooth one), 3 × 3 k-points centred on Γ, Gaussian smearing of 0.15 eV extrapolated to zero, and a dipole correction. Spin is collinear, with a free moment. Each site and saddle is converged to 0.03 eV/Å on DFT's own forces, and each saddle's DFT curvature along its path is negative or nearly zero, unless a doubt says otherwise. Forces had an SCF tolerance of 1e-6 eV an atom, which is looser than the default. Each energy had the default, and the program's search for lower electronic states.", "PBEsol": "Converged in the same way at its own lattice constant (+0.1%), with a cutoff of 420 eV. Its points began at r²SCAN+rVV10's, and it had no search of its own for other sites or paths.", "RPBE": "Converged in the same way at its own lattice constant (+3.2%), with a cutoff of 420 eV. Its points began at r²SCAN+rVV10's, and it had no search of its own for other sites or paths.", "search": "The learned potential PET-OMat-S v1.0.0, corrected to this case's 11 r²SCAN+rVV10 points, proposed the structures. From 6 unlike places it found 2 sites and traced 1 path between sites, and 4 exchanges with one surface atom, of which DFT followed the lowest if it came within about 0.6 eV of the hops. Every energy here is DFT's, but which sites a saddle joins, and the stability of each point in other directions, rest on that corrected potential. An exchange that DFT didn't follow can still end far below the adatom's lowest site.", "left_out": "The energies have no zero-point or thermal part, and no spin–orbit coupling. The cell is neutral, and the surface has no defects but those named."}, "known_errors": ["No measurement on a strained, capped, alloyed or partly covered metal was compared. Against 87 measured barriers on flat faces, mostly of metals, r²SCAN+rVV10's median error is 26% (0.08 eV), more often too high than too low, which misses our mark of 20%. Between cases that share an adatom or a substrate and differ by over 0.1 eV, it has the right order in 169 of 186 pairs, with a mean error of 47% of the mean difference. The measurements have errors too, and those of different laboratories sometimes differ severalfold. On the 67 that all three have, the median errors are 25% in r²SCAN+rVV10, 26% in PBEsol and 19% in RPBE.", "Against 26 measured adsorption energies of metal atoms, nearly all on metals, r²SCAN+rVV10's median error is 26% (0.53 eV; always guessing the measured median gives 15%), and it binds too strongly in 21. That misses our mark of 10%.", "A harder search from other starts, begun on another potential, was made for 24 random cases of this sort. It changed none of 31 barriers by over 0.03 eV, and 2 more had a value in only one of the searches. Rearranged structures are only met by chance, and it met one over 0.1 eV below the usual search's lowest in 1 of those cases. In one its lowest site was 1.6 eV (20%) higher.", "In 15 random cases on flat metals, two more layers with a finer k-mesh and more vacuum changed barriers by a mean of 0.01 eV (2% of their mean size) and at most 0.03 eV, and adsorption energies by a mean of 0.04 eV (1% or less of their mean size) and at most 0.14 eV. In 1 case the larger cell gave no barrier. In one more the two cells' lowest sites were unlike structures, 2.8 eV apart.", "In 11 random cases on flat metals, a wider cell changed barriers by a mean of 0.01 eV (3% of their mean size) and at most 0.07 eV, and adsorption energies by a mean of 0.04 eV (1% of their mean size) and at most 0.11 eV. In one more the two cells' lowest sites were unlike structures, 1.1 eV apart."], "meanings": "An adsorption energy is from the clean slab and the free atom, and is negative where the atom binds. A barrier for hopping is the highest saddle on the lowest route that was found from the adatom's lowest site to a copy of it, less that site's energy. A structure counts as rearranged, and not as a site, if an atom of the slab has left its place, or if the adatom lies over 2 Å below where it would touch the slab from above (by covalent radii).", "energies_eV": {"barrier for hopping, in the easiest direction": {"r²SCAN+rVV10": 0.012, "PBEsol": 0.02, "RPBE": 0.022}, "adsorption energy": {"r²SCAN+rVV10": -3.141, "PBEsol": -3.294, "RPBE": -2.321}}, "agreement_between_methods": ["The barrier for hopping spans 0.010 eV among these 3 methods, or 56% of their mean size.", "The adsorption energy spans 0.973 eV among these 3 methods, or 33% of their mean size.", "They agree on the sign of each energy that more than one of them gives."], "rates_per_second": {"about": "At 25, 100, 250 and 400 °C, for crossing one copy of that saddle from the site that its barrier counts from, by transition-state theory with no tunnelling or recrossing. Every method takes r²SCAN+rVV10's prefactors, which treat the adatom alone, on a held slab, as a quantum harmonic oscillator. The prefactors haven't been checked against measurements, and an error of 0.1 eV in a barrier changes a rate 49-fold at 25 °C and 5.6-fold at 400 °C.", "hopping, in the easiest direction": {"prefactor": "2.1e12, 2.1e12, 2.1e12, 2.1e12 (from vibrations of 2.5, 2.6 and 6.1 THz at the site, and 3.2 and 6.0 THz across the saddle)", "note": "The barrier is under 3 kT from 25 °C in r²SCAN+rVV10, PBEsol and RPBE. The motion is then no longer by separate hops, and the rate is only a scale.", "r²SCAN+rVV10": "1.3e12, 1.4e12, 1.6e12, 1.7e12", "PBEsol": "9.5e11, 1.1e12, 1.3e12, 1.5e12", "RPBE": "8.8e11, 1.0e12, 1.3e12, 1.4e12", "fastest_over_slowest": "1.5, 1.4, 1.2, 1.2"}}, "routes_in_r²SCAN+rVV10": {"barrier for hopping, in the easiest direction": "Routes of this height span the whole plane. On the corrected potential one of them has 2 moves, of 1.4 and 1.4 Å, and advances by (-1.2, -2.1) Å."}, "sites_and_saddles_in_r²SCAN+rVV10": {"lowest site": {"place": "an fcc hollow (above no atom of the second layer)", "nearest_neighbours_A": "3 Cu at 2.37", "height_over_the_clean_slab's_outermost_atom_A": 1.84, "most_displaced_atom_of_the_slab": "Cu, by 0.05 Å", "adatom's_Bader_charge_e": 0.25, "adatom's_Hirshfeld_moment_muB": 2.09, "cell's_moment_muB": 2.02, "change_in_the_work_function_eV": -0.72, "atoms_around_the_adatom_A": "Co 0.00 0.00 0.00; Cu 0.00 1.44 -1.88; Cu 1.25 -0.72 -1.88; Cu -1.25 -0.72 -1.88; Cu -2.43 1.40 -1.81; Cu 2.44 1.40 -1.81; Cu 0.00 -2.82 -1.81; Cu -1.22 3.53 -1.85; Cu 1.22 3.53 -1.85; Cu -3.67 -0.71 -1.85; Cu 3.67 -0.71 -1.85; Cu -2.45 -2.83 -1.85; Cu 2.45 -2.83 -1.85; Cu -1.22 0.70 -3.95; Cu 1.22 0.70 -3.95; Cu 0.00 -1.42 -3.95"}, "saddle of the hop": {"energy_over_the_lowest_site_eV": 0.012, "place": "0.3 Å from an hcp hollow (above an atom of the second layer)", "nearest_neighbours_A": "2 Cu at 2.34, 1 Cu at 2.50", "height_over_the_clean_slab's_outermost_atom_A": 1.85, "most_displaced_atom_of_the_slab": "Cu, by 0.09 Å", "adatom's_Bader_charge_e": 0.25, "adatom's_Hirshfeld_moment_muB": 2.11, "cell's_moment_muB": 2.01, "change_in_the_work_function_eV": -0.72, "adatom's_rough_share_of_the_motion_along_the_path": 0.88, "atoms_around_the_adatom_A": "Co 0.00 0.00 0.00; Cu -1.27 0.37 -1.93; Cu 1.27 0.37 -1.93; Cu 0.00 -1.73 -1.80; Cu 0.00 2.45 -1.78; Cu -2.45 -1.75 -1.83; Cu 2.45 -1.75 -1.83; Cu -2.45 2.49 -1.85; Cu 2.45 2.49 -1.85; Cu 0.00 -0.34 -3.97; Cu -3.68 0.37 -1.85; Cu 3.68 0.37 -1.85"}, "other site 1": {"energy_over_the_lowest_site_eV": 0.017, "place": "an hcp hollow (above an atom of the second layer)", "nearest_neighbours_A": "2 Cu at 2.37, 1 Cu at 2.38", "height_over_the_clean_slab's_outermost_atom_A": 1.85, "most_displaced_atom_of_the_slab": "Cu, by 0.05 Å", "adatom's_Bader_charge_e": 0.25, "adatom's_Hirshfeld_moment_muB": 2.09, "cell's_moment_muB": 2.03, "change_in_the_work_function_eV": -0.73, "atoms_around_the_adatom_A": "Co 0.00 0.00 0.00; Cu -1.24 0.70 -1.89; Cu 1.25 0.70 -1.89; Cu 0.00 -1.45 -1.88; Cu 0.00 2.80 -1.82; Cu -2.43 -1.42 -1.82; Cu 2.44 -1.42 -1.82; Cu 0.00 -0.02 -3.97; Cu -2.44 2.81 -1.86; Cu 2.45 2.81 -1.86; Cu -3.67 0.69 -1.86; Cu 3.67 0.69 -1.86; Cu -1.22 -3.55 -1.86; Cu 1.23 -3.55 -1.86"}}, "clean_surface": {"work_function_eV": {"r²SCAN+rVV10": 5.09, "PBEsol": 5.06, "RPBE": 4.65}, "top_layer's_d_band_centre_from_the_Fermi_level_eV": {"r²SCAN+rVV10": {"Cu": -2.75}}}, "free_atom": {"moment_muB": {"r²SCAN+rVV10": 3.0, "PBEsol": 3.0, "RPBE": 3.0}}, "run_times": ["r²SCAN+rVV10 relaxation of a bulk metal in the DFT code (1 atoms): 8 s on 8 vCPUs (AMD EPYC).", "r²SCAN+rVV10 relaxation of a clean slab (64 atoms): 264 s on 16 vCPUs (AMD EPYC).", "search for sites and paths on the learned potential PET-OMat-S v1.0.0 (65 atoms): 110 s on 8 vCPUs (AMD EPYC).", "r²SCAN+rVV10 single points that steer the search in the DFT code, 3 runs (65 atoms): 256 to 683 s each on 16 vCPUs (AMD EPYC, AMD EPYC 9755, Intel Xeon).", "search for sites and paths on the learned potential PET-OMat-S v1.0.0, corrected to the DFT points so far, 3 runs (65 atoms): 68 to 136 s each on 8 vCPUs (AMD EPYC).", "r²SCAN+rVV10 points that settle a minimum, and its search for lower states, in the DFT code, 2 runs (65 atoms): 369 to 618 s each on 16 vCPUs (AMD EPYC).", "r²SCAN+rVV10 points that settle a saddle, and its search for lower states, in the DFT code (65 atoms): 1,880 s on 16 vCPUs (AMD EPYC).", "r²SCAN+rVV10 single point of a clean slab, with the search for lower states, in the DFT code (64 atoms): 572 s on 16 vCPUs (AMD EPYC 9755).", "r²SCAN+rVV10 states of a free atom in the DFT code (1 atoms): 152 s on 8 vCPUs (AMD EPYC).", "r²SCAN+rVV10 single points for the adatom's vibrations in the DFT code, 2 runs (65 atoms): 1,055 to 1,168 s each on 16 vCPUs (AMD EPYC).", "PBEsol relaxation of a bulk metal in the DFT code (1 atoms): 7 s on 8 vCPUs (AMD EPYC).", "PBEsol relaxation of a clean slab, 2 runs (64 atoms): 10 to 132 s each on 16 vCPUs (AMD EPYC).", "PBEsol single point of a clean slab, with the search for lower states, in the DFT code (64 atoms): 185 s on 16 vCPUs (AMD EPYC).", "PBEsol states of a free atom in the DFT code (1 atoms): 26 s on 8 vCPUs (AMD EPYC).", "PBEsol points that settle a minimum, and its search for lower states, in the DFT code, 2 runs (65 atoms): 325 to 580 s each on 16 vCPUs (Intel Xeon).", "PBEsol points that settle a saddle, and its search for lower states, in the DFT code (65 atoms): 1,142 s on 16 vCPUs (Intel Xeon).", "RPBE relaxation of a bulk metal in the DFT code (1 atoms): 6 s on 8 vCPUs (AMD EPYC).", "RPBE relaxation of a clean slab, 2 runs (64 atoms): 21 to 143 s each on 16 vCPUs (AMD EPYC).", "RPBE single point of a clean slab, with the search for lower states, in the DFT code (64 atoms): 202 s on 16 vCPUs (AMD EPYC).", "RPBE states of a free atom in the DFT code (1 atoms): 30 s on 8 vCPUs (AMD EPYC).", "RPBE points that settle a minimum, and its search for lower states, in the DFT code, 2 runs (65 atoms): 289 to 416 s each on 16 vCPUs (AMD EPYC, Intel Xeon).", "RPBE points that settle a saddle, and its search for lower states, in the DFT code (65 atoms): 742 s on 16 vCPUs (AMD EPYC)."]}